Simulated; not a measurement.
{"formula": "Pd8SbTe2", "space_group": "C2/m", "property": "electric field gradients and quadrupole couplings", "method": {"name": "r²SCAN", "program": "our DFT code", "known_error": "In our tests on 74 crystals, 83 quadrupole couplings of various elements lay typically 10% from the measured ones, and within 25% four times in five, though small ones can be far off."}, "notes": ["The gradients are for atoms at rest. Vzz is the tensor's principal value of largest size. A coupling is the size of eQVzz/h, for the isotope's tabulated quadrupole moment Q (Stone, IAEA, INDC(NDS)-0833, 2021). A site's number counts its element's sites in the structure's order.", "Spin–orbit coupling is left out, which can move the gradients at and beside Sb and Te. In our tests it moved some heavy elements' by next to nothing, and Bi's in Bi₂Se₃ by over half."], "caution": "Some of these results are doubtful; see the notes after them.", "values": {"sites": {"Pd1": {"Vzz_1e21_V_per_m2": -5.47, "asymmetry": 0.15, "isotope": "105Pd", "quadrupole_coupling_size_MHz": 87.3, "highest_NQR_line_MHz": 26.1}, "Pd2": {"Vzz_1e21_V_per_m2": 2.66, "asymmetry": 0.21, "isotope": "105Pd", "quadrupole_coupling_size_MHz": 42.5, "highest_NQR_line_MHz": 12.6}, "Pd3": {"Vzz_1e21_V_per_m2": -2.71, "asymmetry": 0.17, "isotope": "105Pd", "quadrupole_coupling_size_MHz": 43.2, "highest_NQR_line_MHz": 12.9}, "Pd4": {"Vzz_1e21_V_per_m2": -4.16, "asymmetry": 0.45, "isotope": "105Pd", "quadrupole_coupling_size_MHz": 66.5, "highest_NQR_line_MHz": 19.2}, "Sb": {"Vzz_1e21_V_per_m2": 12.5, "asymmetry": 0.62, "Vzz_axis": "at 87° to its shortest bond (to Pd)", "isotope": "121Sb", "quadrupole_coupling_size_MHz": 164, "highest_NQR_line_MHz": 46.1}, "Te": {"Vzz_1e21_V_per_m2": 5.17, "asymmetry": 0.86}}}, "structure": {"cell": {"a": 14.294, "b": 4.368, "c": 6.878, "beta": 117.37}, "sites": [["Pd", "4i", 0.0809, 0, 0.4355], ["Pd", "4i", 0.1732, 0, 0.9261], ["Pd", "4i", 0.3116, 0, 0.7073], ["Pd", "4i", 0.4646, 0, 0.1742], ["Sb", "2a", 0, 0, 0], ["Te", "4i", 0.3257, 0, 0.3345]], "relaxed_in": "r²SCAN", "starting_structure": "a calculated one from the Alexandria database"}, "ground_state": {"method": "r²SCAN", "program": "our DFT code", "energy_above_hull_meV_per_atom": 29, "magnetic_order": "none"}, "notes_on_the_results": {"notes": ["By Löwdin's projections, Sb's p orbital along the axis of Vzz holds 1.07 electrons, and the two across it 1.13 each on average. These counts move charge from anions to cations, so they compare only between sites with like neighbours, and to about 0.03 electron. In our tests an imbalance of under 0.2 electron followed the gradient poorly.", "The gradient at Pd1, Pd2, Pd3 and Pd4 is what is left of large parts that cancel. In our repeats of gradients over 0.3 × 10²¹ V/m² that passed our other checks, our DFT code's and VASP's sizes differed by over a quarter at 3 of 36 sites of Pd and 12 of 55 of Pt.", "At Pd1, Pd2, Pd3, Pd4 and Te, a coarser mesh of k-points may change the gradient by up to a quarter, or by 0.04 × 10²¹ V/m² where it is small.", "Where the asymmetry is near 1, Vzz's sign and axis say little."]}, "run_times": {"this_property": ["Our DFT code, r²SCAN single point with electric field gradients, 2 runs (11 atoms): 19 s (480 k-points) and 33 s (1,080 k-points) on 16 vCPUs (Intel Xeon).", "Our DFT code, r²SCAN single point (11 atoms, 480 k-points): 14 s on 16 vCPUs (AMD EPYC).", "Together these used 18 vCPU-minutes."]}}